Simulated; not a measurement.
{"formula": "K3Cu3Nb2S8", "space_group": "C2/c", "property": "effective masses", "method": {"name": "r²SCAN+rVV10 without spin–orbit coupling or phonons, as the bare bands' conductivity masses, averaged over each edge's carriers at 300 K", "program": "The DFT code and BoltzTraP2 26.3.1"}, "notes": ["A carrier's mass is the harmonic mean over directions.", "The distance to the next band is the least at one k-point, among the states within 0.1 eV of the edge.", "Coordinates of k are in the reciprocal axes of the conventional cell.", "The remaining notes are on the crystal's structure and ground state.", "r²SCAN+rVV10 puts Cu's and Ag's filled d levels too high, so such a compound's gap is typically 0.6 to 1.1 eV too narrow, and can close."], "caution": "Some of these results are doubtful; see the notes after them.", "structure": {"cell": {"a": 23.25, "b": 5.508, "c": 14.229, "beta": 121.36}, "sites": [["K", "4a", 0, 0, 0], ["K", "8f", 0.1879, 0.4734, 0.0913], ["Cu", "4e", 0, 0.73, 0.25], ["Cu", "8f", 0.1232, 0.226, 0.2817], ["Nb", "8f", 0.1276, 0.2743, 0.7818], ["S", "8f", 0.0376, 0.4872, 0.1593], ["S", "8f", 0.0915, 0.0366, 0.8751], ["S", "8f", 0.1581, 0.0195, 0.6878], ["S", "8f", 0.2134, 0.4737, 0.3944]], "relaxed_in": "r²SCAN+rVV10", "starting_structure": "a calculated one from the Materials Project"}, "values": {"electron_mass_mₑ": 4.2, "electron_masses_by_direction_mₑ": {"along b": 1.9, "at 16° from the normal to the ab plane": 8.1, "at 16° from a": 21}, "electron_density_of_states_mass_mₑ": 5.7, "effective_density_of_conduction_states_at_300_K_per_cm3": 3.5e+20, "conduction_bottom_at": "zone-boundary point k = (1, 0, 0)", "distance_to_the_next_conduction_band_eV": 0.0, "hole_mass_mₑ": 2.8, "hole_masses_by_direction_mₑ": {"along b": 1.0, "at 7° from the normal to the bc plane": 21, "at 7° from c": 41}, "hole_density_of_states_mass_mₑ": 5.4, "effective_density_of_valence_states_at_300_K_per_cm3": 3.2e+20, "valence_top_at": "zone-boundary point k = (0.5, 0.5, 0)", "distance_to_the_next_valence_band_eV": 0.0}, "ground_state": {"method": "r²SCAN+rVV10", "program": "dft", "energy_above_hull_meV_per_atom": 0, "magnetic_order": "none"}, "notes_on_the_results": {"on_the_method": {"known_error": "We have no test on bands as narrow as its electrons', whose masses depend strongly on the functional, and whose real carriers often hop as small polarons, while in our tests the holes' masses of nine semiconductors were 13% off HSE06's."}}, "run_times": {"this_property": ["r²SCAN+rVV10 single point with band energies, 6 runs (32 atoms, 16 k-points): from 9 s (bands at 1 k-point) to 1.9 min (bands at 320 k-points) on 16 vCPUs (AMD EPYC), summing to 6.8 min.", "BoltzTraP2, band interpolation and Boltzmann transport (32 atoms, 17 bands, 432 irreducible k-points): 5 s on 4 vCPUs (Intel Xeon).", "Together these used 1.8 vCPU-hours."]}}